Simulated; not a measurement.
{"formula": "NbNiRhZn", "space_group": "I-4m2", "property": "orbital make-up of the electronic states", "method": {"name": "r²SCAN, with Löwdin's projections of the states", "program": "our DFT code", "known_error": "In our tests on 61 crystals, our DFT code and VASP agreed within 0.05 eV on a centre and 1 point on a share nine times in ten, but another choice of orbitals often changes a share by 10 to 60% of itself, and typically moves a centre by 0.1 eV, or by 0.3 for an early metal's d and 0.7 for a metal's p."}, "notes": ["Our DFT code projects the states on free atoms' orbitals, made orthogonal by Löwdin's method, and our own script averages over energy, so counts and shares are approximate.", "A shell's centre is the mean energy of the middle 80% of its filled states, over all its element's atoms, and its marks are the means around their 10% and 90% points. Its count includes its share of the bonds, so a formally empty shell has one too.", "In our tests against measurement (in arXiv:1505.05245 and arXiv:2007.11150), r²SCAN put the d states of Zn and Cd 1.6 to 3.2 eV too high.", "Energies are from the Fermi level, and states are counted down to −12 eV, or −17 for Nb 4d and Zn 3d. A shell may have gaps between its marks, so its centre is a mean and needn't be a level. Weight in a distant band can pull a mark far out, and the centre too.", "Densities of states are of both spins, and are converged to about 5%, except beside narrow peaks and in dips. Those at the Fermi level are averaged over about 0.1 eV, so beside a steep edge they take in its tail.", "The rest of the states lies in shells that aren't named, such as most elements' outer s, or in no orbital, as between the atoms. Most metals' empty p shells aren't projected on, so their neighbours' counts and shares take in part of that weight."], "values": {"filled_shells": {"Nb 4d": {"electrons_per_atom": 4.4, "centre_eV": -3.2, "lower_mark_eV": -6.1, "upper_mark_eV": -0.8}, "Ni 3d": {"electrons_per_atom": 8.8, "centre_eV": -2.41, "lower_mark_eV": -3.9, "upper_mark_eV": -1.4}, "Rh 4d": {"electrons_per_atom": 8.4, "centre_eV": -3.43, "lower_mark_eV": -5.3, "upper_mark_eV": -1.6}, "Zn 3d": {"electrons_per_atom": 9.9, "centre_eV": -7.72, "lower_mark_eV": -7.9, "upper_mark_eV": -7.2}}, "states_at_the_fermi_level_per_eV_per_atom": 0.33, "mean_states_per_eV_per_atom_in_ranges_from_the_fermi_level": {"−1.5 to 0 eV": 0.46, "−0.3 to 0 eV": 0.22, "0 to 0.3 eV": 1.17, "0 to 1.5 eV": 0.83}, "shares_at_the_fermi_level_percent": {"Nb 4d": 54, "Ni 3d": 22, "Rh 4d": 15, "the rest": 8}, "states_at_the_fermi_level_per_eV_per_atom_of_its_element": {"Nb 4d": 0.72, "Ni 3d": 0.29, "Rh 4d": 0.2, "Zn 3d": 0.006}}, "structure": {"cell": {"a": 3.884, "c": 7.281}, "sites": [["Nb", "2a", 0, 0, 0], ["Ni", "2c", 0, 0.5, 0.25], ["Rh", "2d", 0, 0.5, 0.75], ["Zn", "2b", 0, 0, 0.5]], "relaxed_in": "r²SCAN", "starting_structure": "a calculated one from the Alexandria database"}, "ground_state": {"method": "r²SCAN", "program": "our DFT code", "energy_above_hull_meV_per_atom": 30, "magnetic_order": "none"}, "notes_on_the_results": {"notes": ["Within 1.5 eV of the Fermi level the density of states, per eV and atom and averaged over about 0.1 eV, is highest (1.38) at +0.20 eV. It stays above half of that from +0.03 to +0.38 eV. Within 1.5 eV of the Fermi level it is lowest (0.22) at −0.10 eV."]}, "run_times": {"this_property": ["Our DFT code, r²SCAN single point with density of states (4 atoms, 10×10×10 k-mesh, 19×19×19 k-mesh for the density of states): 42 s on 4 vCPUs (AMD EPYC)."]}}